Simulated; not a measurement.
{"formula": "Rb2Se3", "space_group": "Cmc2_1", "property": "Bader charges", "method": {"name": "r²SCAN+rVV10, with Bader's analysis of the density", "program": "our DFT code", "known_error": "In our tests on over 100 crystals, our DFT code's and VASP's mean charges of an element differed by 0.01 e in the median, and by about 0.3 e at most, in perchlorates, where our DFT code's match a calculation with all the electrons."}, "notes": ["Sites are numbered by element in the order of the structure's list, and are given only where an element's atoms differ by 0.05 e or more.", "A Bader charge is not an oxidation state: in a salt it's usually smaller, and in an alloy it also counts how the atoms share the space.", "Our own script averages the atoms' charges, and gives any maximum of the density on a bond between two like atoms of a non-metal or metalloid to those atoms."], "caution": "The crystal's structure or ground state is in some doubt; see the notes after the results.", "structure": {"cell": {"a": 7.766, "b": 10.853, "c": 7.838}, "sites": [["Rb", "4a", 0, 0.0802, 0], ["Rb", "4a", 0, 0.402, 0.2209], ["Se", "4a", 0, 0.2893, 0.6699], ["Se", "8b", 0.2411, 0.3377, 0.8473]], "relaxed_in": "r²SCAN+rVV10", "starting_structure": "a measured one from the Crystallography Open Database"}, "values": {"mean_charges_e": {"Rb": 0.79, "Se": -0.53}, "charges_of_unlike_sites_e": {"Se1": -0.18, "Se2": -0.71}, "mean_basin_volumes_Å3": {"Rb": 28.6, "Se": 36.0}}, "ground_state": {"method": "r²SCAN+rVV10", "program": "our DFT code", "energy_above_hull_meV_per_atom": 0, "magnetic_order": "none"}, "notes_on_the_results": {"notes": ["The remaining notes are on the crystal's structure and ground state.", "At its size, the gap in r²SCAN+rVV10 is typically 20 to 40% too narrow, by our tests, and can be under half the real one."]}, "run_times": {"this_property": ["Our DFT code, r²SCAN+rVV10 single point with Bader charges (10 atoms, 128 k-points): 31 s on 4 vCPUs (AMD EPYC)."]}}